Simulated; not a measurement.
{"formula": "ThCu2Sn2", "space_group": "P4/nmm", "property": "electric field gradients and quadrupole couplings", "method": {"name": "r²SCAN", "program": "dft", "known_error": "In our tests on 74 crystals, 83 quadrupole couplings of various elements lay typically 10% from the measured ones, and within 25% four times in five, though small ones can be far off."}, "notes": ["The gradients are for atoms at rest. Vzz is the tensor's principal value of largest size. A coupling is the size of eQVzz/h, for the isotope's tabulated quadrupole moment Q (Stone, IAEA, INDC(NDS)-0833, 2021). A site's number counts its element's sites in the structure's order.", "Spin–orbit coupling is left out, which can move the gradients at and beside Th and Sn. In our tests it moved some heavy elements' by next to nothing, and Bi's in Bi₂Se₃ by over half.", "We haven't compared a gradient at Th with measurement, so the known error doesn't cover it.", "The remaining notes are on the crystal's structure and ground state.", "r²SCAN puts grey tin, the reference for Sn, about 0.1 eV per atom too far below white tin, the metal (against the real difference in Mehl et al., arXiv:2010.07168). So a metal's formation energy can be about 0.1 eV too high for each Sn atom, as our fit to measured intermetallics also finds, with a wide scatter. That changes its energy above the hull only where elemental Sn is a competing phase."], "caution": "Some of these results are doubtful; see the notes after them.", "values": {"sites": {"Th": {"Vzz_1e21_V_per_m2": 10.3, "asymmetry": 0.0, "isotope": "229Th", "quadrupole_coupling_size_MHz": 773, "highest_NQR_line_MHz": 232}, "Cu1": {"Vzz_1e21_V_per_m2": -2.13, "asymmetry": 0.0, "Vzz_axis": "along c", "isotope": "63Cu", "quadrupole_coupling_size_MHz": 11.3, "highest_NQR_line_MHz": 5.65}, "Cu2": {"Vzz_1e21_V_per_m2": -0.6, "asymmetry": 0.0, "Vzz_axis": "along c (towards a neighbouring Sn)", "isotope": "63Cu", "quadrupole_coupling_size_MHz": 3.2, "highest_NQR_line_MHz": 1.6}, "Sn1": {"Vzz_1e21_V_per_m2": -17.2, "asymmetry": 0.0}, "Sn2": {"Vzz_1e21_V_per_m2": 1.73, "asymmetry": 0.0}}}, "structure": {"origin_choice": 2, "cell": {"a": 4.439, "c": 10.545}, "sites": [["Th", "2c", 0.25, 0.25, 0.2394], ["Cu", "2a", 0.75, 0.25, 0], ["Cu", "2c", 0.25, 0.25, 0.6356], ["Sn", "2b", 0.75, 0.25, 0.5], ["Sn", "2c", 0.25, 0.25, 0.872]], "relaxed_in": "r²SCAN", "starting_structure": "a calculated one from the Materials Project"}, "ground_state": {"method": "r²SCAN", "program": "dft", "energy_above_hull_meV_per_atom": 12, "magnetic_order": "none"}, "notes_on_the_results": {"notes": ["By Löwdin's projections, Cu1's d orbitals hold 9.73 electrons, and dxy + dx²−y² − (dxz + dyz)/2 − dz² is +0.02, with z along the axis of Vzz; Cu2's d orbitals hold 9.73 electrons, and dxy + dx²−y² − (dxz + dyz)/2 − dz² is 0.00, with z along the axis of Vzz. These counts move charge from anions to cations, so they compare only between sites with like neighbours, and to about 0.03 electron. A positive imbalance makes Vzz more positive, but uneven p orbitals, which aren't counted, often outweigh it.", "At Th, Sn1 and Sn2, a coarser mesh of k-points may change the gradient by up to a quarter, or by 0.04 × 10²¹ V/m² where it is small.", "The remaining notes are on the crystal's structure and ground state.", "Learned potentials relaxed some other structures of this formula and put them higher, and DFT didn't calculate them, so one may still be lower."]}, "run_times": {"this_property": ["r²SCAN single point with electric field gradients, 2 runs (10 atoms): 15 s (968 k-points) and 19 s (1,960 k-points) on 16 vCPUs (AMD EPYC).", "r²SCAN single point (10 atoms, 432 k-points): 40 s on 4 vCPUs (AMD EPYC).", "Together these used 12 vCPU-minutes."]}}